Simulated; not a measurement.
{"formula": "LaNiGe3", "space_group": "I4mm", "property": "Bader charges", "method": {"name": "r²SCAN, with Bader's analysis of the density", "program": "our DFT code", "known_error": "In our tests on over 100 crystals, our DFT code's and VASP's mean charges of an element differed by 0.01 e in the median, and by about 0.3 e at most, in perchlorates, where our DFT code's match a calculation with all the electrons."}, "notes": ["Sites are numbered by element in the order of the structure's list, and are given only where an element's atoms differ by 0.05 e or more.", "A Bader charge is not an oxidation state: in a salt it's usually smaller, and in an alloy it also counts how the atoms share the space.", "Our own script averages the atoms' charges, and gives any maximum of the density on a bond between two like atoms of a non-metal or metalloid to those atoms.", "Electrons between the atoms, as in an electride, count as an atom's unless the density has a maximum there."], "caution": "The crystal's structure or ground state is in some doubt; see the notes after the results.", "values": {"mean_charges_e": {"La": 1.54, "Ni": -0.43, "Ge": -0.37}, "charges_of_unlike_sites_e": {"Ge1": -0.51, "Ge2": -0.3}, "mean_basin_volumes_Å3": {"La": 21.3, "Ni": 14.6, "Ge": 19.4}}, "structure": {"cell": {"a": 4.407, "c": 9.68}, "sites": [["La", "2a", 0, 0, 0], ["Ni", "2a", 0, 0, 0.338], ["Ge", "2a", 0, 0, 0.5808], ["Ge", "4b", 0, 0.5, 0.242]], "relaxed_in": "r²SCAN", "starting_structure": "a calculated one from the Materials Project"}, "ground_state": {"method": "r²SCAN", "program": "our DFT code", "energy_above_hull_meV_per_atom": 12, "magnetic_order": "none"}, "notes_on_the_results": {"notes": ["The remaining notes are on the crystal's structure and ground state.", "Learned potentials relaxed some other structures of this formula and put them higher, and DFT didn't calculate them, so one may still be lower."]}, "run_times": {"this_property": ["Our DFT code, r²SCAN single point with Bader charges (5 atoms, 972 k-points): 26 s on 4 vCPUs (AMD EPYC)."]}}